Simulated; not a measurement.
{"step": "SiF3I* → SiF2I* + F*", "face": "tetragonal MoSi₂(112)", "about": "Part of a network of reactions for the thermal atomic layer deposition of MoSi2 on itself. The slab was cut from the crystal at rev-vdW-DF2's lattice (a = 3.215, c = 7.867 Å), and is 8.3 Å thick, with its lowest 57% of atoms held and Si outermost. In rev-vdW-DF2 it had the lowest surface energy of 19 endings of 9 low-index faces that aren't polar, each in its smallest cell, at chemical potentials midway between those of the film's equilibria with its two neighbouring solids. In rev-vdW-DF2's tests of this slab with Cl, CO and an adatom, a finer k-mesh than the energies' moved an energy of adsorption by up to 0.02 eV (1.8%), a wider cell (where the site was the same) by 0.03 eV (2.3%), and more held layers by 0.09 eV (7.4%), where the percentages are of those energies' mean size. Its outer atoms shift off their symmetric places, in patterns that lie within 0.02 eV a cell of one another. The film is taken to be this form of the crystal, though it may grow in another, or be amorphous.", "method": "Plane-wave PAW DFT in our DFT code. rev-vdW-DF2 made the structures and vibrations, from starts that learned potentials proposed, and r²SCAN+rVV10, optB88-vdW and RPBE are single points on those structures. optB88-vdW is close kin to rev-vdW-DF2, so their agreement shows little, and RPBE has no dispersion, so it binds large fragments too weakly. A star marks what is adsorbed. Each fragment is alone in its cell on a clean face, where a film that grows is crowded and rough. Energies are electronic, with no zero-point energy unless they say so. The slab is Mo24Si60, with its lowest 48 atoms held, in a cell of 1.24 nm² by 27.5 Å, with a dipole correction. Its k-mesh is 2×2 shifted for structures and 3×3 for energies, which are extrapolated from a Gaussian smearing of 0.2 eV. Each energy had a search for lower electronic states. rev-vdW-DF2's also tested for a magnet, and the other methods have spin only where it found one. Wavenumbers are with the slab held still, so by the reduced mass the stretch of a bond to one of its atoms is too low, by up to about half where that atom is much the lighter. Reactants and products are each at their lowest found, and apart, from runs that aren't among those timed here. For a metal complex that any cycle doses, a whole silane, H2, O2, O3 and N2O, that is only among the forms in which it lands from the gas. Free molecules and solids were relaxed in rev-vdW-DF2 too, in cells and meshes of their own, and each method has one cutoff for them and the slab. Atoms count as bonded within 1.22 times the sum of their covalent radii plus 0.1 Å, and hollows of different stacking aren't told apart.", "search": "The learned potential PET-MAD began 36 scans and 80 guesses with the bonds half made, and refined the lowest. Another learned potential climbed from 32 copies of the lowest tops. DFT tried 1 of the lowest paths, and a lower one may exist. Moves between sites and conformers are taken to be faster than the step. One calculator jumped between all these structures, which is the likely cause of any warning on its trajectory's energy.", "known_errors": ["Against 15 barriers of small molecules on Ru, Rh, Ir and NiAl, derived from measurements (three are those of functionals that match molecular beams, one of them RPBE), the mean absolute error was 0.41 eV (46% of the mean size) in rev-vdW-DF2, 0.50 (55%) in r²SCAN+rVV10, 0.35 (39%) in optB88-vdW and 0.16 (18%) in RPBE. On average rev-vdW-DF2 put the 7 from the gas 0.56 eV (77%) too low, the 5 splittings on the surface 0.29 eV (31%) too low and the 3 recombinations 0.28 eV (22%) too high. In rev-vdW-DF2, 29 differences between them of over 0.2 eV (0.87 on average) were 58% off, and 86% had the right sign. So rev-vdW-DF2 missed our pass mark (0.2 eV and 25%, with differences under 50% off and 85% right in sign). RPBE met it. Trends between faces are barely tested. No measured case had a halogen, a precursor or a large ligand, or was on Mo or a silicide.", "A random 162 steps were searched again on PET-MAD alone, about three times as hard and from another seed. In rev-vdW-DF2 its top was over 0.1 eV lower (about 14% of a typical barrier) in 24, and that much higher in 11. Only 10 of the lower ones were converged saddles that lead to the products, and those were at most 0.5 eV lower.", "As a test of the program alone, VASP made r²SCAN+rVV10 single points on the same structures for 1099 steps of smaller fragments without spin. Its barriers differed from our DFT code's by a mean 0.004 eV (0.6% of their mean size), and by at most 0.03."], "outcome": "On the lowest proposed path DFT couldn't converge this step's saddle, so the barrier is only an estimate, which may be too high or too low. The top is no stationary point: DFT relaxed it with its reacting coordinates held where PET-MAD's path was highest, and with springs on any other bond within the adsorbate that was about to part. Its distances from the slab were held too, as a first relaxation slid away from that point or was otherwise unsound. ", "reaction_energy_eV": {"rev-vdW-DF2": -1.1, "r²SCAN+rVV10": -1.18, "optB88-vdW": -1.1, "RPBE": -1.04, "range": "0.14 eV, 13% of their mean size (0.08 eV without RPBE)", "signs": "agree"}, "in_rev-vdW-DF2": {"apart": {"SiF3I*": "no bond to the slab", "F*": "F to 1 Si", "SiF2I*": "Si to 1 Si"}, "at_the_top": {"bonds_to_the_slab_Å": {"F3–Si(s)": [2.21]}, "own_bonds_Å": {"F1–Si2": 1.58, "Si2–F3": 1.74, "Si2–F4": 1.58, "Si2–I5": 2.39}, "bader_charge_e": -0.12, "bader_charges_e": {"F1": -0.83, "Si2": 2.89, "F3": -0.86, "F4": -0.86, "I5": -0.45}, "work_function_eV": {"clean": 4.58, "with_it": 4.35}, "largest_move_of_a_slab_atom_Å": 0.13, "wavenumbers_cm-1": "47i 20 30 43 47 102 143 193 223 267 330 431 516 864 938", "structure_Å": "F1 0.00 0.00 4.31; Si2 -0.12 -0.50 2.82; F3 -0.92 0.87 2.10; F4 1.37 -0.55 2.28; I5 -1.41 -2.50 2.81; Si(s) -0.76 1.22 -0.07"}}, "notes": ["SiF3I* is taken as it lands from the gas, with no full bond from its Si to the slab. A form with one may be much lower, and may be the one in which it lands on another face.", "In RPBE the reactant lies above the free molecule at this structure, so that method's rates here mean little."], "run_times": ["a search for a fragment's poses with the learned potential PET-MAD (89 atoms): 622 s on 16 vCPUs (AMD EPYC).", "a search for a step's saddles with the learned potential PET-MAD (89 atoms): 2,568 s on 16 vCPUs (AMD EPYC).", "rev-vdW-DF2 search for a saddle and its ends in our DFT code, with the learned potential PET-MAD choosing the steps (89 atoms): 6,233 s on 16 vCPUs (Intel Xeon).", "rev-vdW-DF2 relaxation of a slab in our DFT code (84 atoms): 23 s on 16 vCPUs (AMD EPYC).", "rev-vdW-DF2 single point on a slab in our DFT code, with a search for lower electronic states, 3 runs (84 to 89 atoms): 18 to 209 s each on 16 vCPUs (AMD EPYC).", "r²SCAN+rVV10 single point on a slab in our DFT code, with a search for lower electronic states, 2 runs (84 to 89 atoms): 120 to 123 s each on 16 vCPUs (AMD EPYC).", "optB88-vdW single point on a slab in our DFT code, with a search for lower electronic states, 2 runs (84 to 89 atoms): 34 to 42 s each on 16 vCPUs (AMD EPYC).", "RPBE single point on a slab in our DFT code, with a search for lower electronic states, 2 runs (84 to 89 atoms): 23 to 38 s each on 16 vCPUs (AMD EPYC).", "searches for saddles and their ends with a learned potential, and not DFT (89 atoms): 23 s on one shared H100.", "rev-vdW-DF2 relaxation of a held top in our DFT code, with the learned potential PET-MAD choosing the steps (89 atoms): 80 s on 16 vCPUs (AMD EPYC).", "rev-vdW-DF2 force constants of an adsorbate by finite differences in our DFT code (89 atoms): 434 s on 16 vCPUs (AMD EPYC)."]}